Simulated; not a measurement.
{"formula": "Ba2YCr3O8", "space_group": "P4/mmm", "property": "orbital make-up of the electronic states", "method": {"name": "r²SCAN+U (U = 1 eV on Cr), with Löwdin's projections of the states", "program": "our DFT code", "known_error": "In our tests on eleven compounds of Cr to Ni, VASP's U, which acts on other orbitals than our DFT code's, gave the d states 1 to 9 points more of the valence edge, in one made the lowest empty state another band's, and moved the d states' centre up by up to 0.4 eV and the anion's p down by up to 0.6 in the five where those were compared, while another choice of orbitals often changes a share by 10 to 60% of itself."}, "notes": ["Our DFT code projects the states on free atoms' orbitals, made orthogonal by Löwdin's method, and our own script averages over energy, so counts and shares are approximate.", "A shell's centre is the mean energy of the middle 80% of its filled states, over all its element's atoms, and its marks are the means around their 10% and 90% points. Its count includes its share of the bonds, so a formally empty shell has one too.", "What a shell has below the lowest energy that is counted, as in the 2s bands of N, O and F, is left out, so its count can be short.", "Energies are from the Fermi level, and states are counted down to −12 eV, or −17 for Ba 5p. A shell may have gaps between its marks, so its centre is a mean and needn't be a level. Weight in a distant band can pull a mark far out, and the centre too.", "The U lowers the filled states of the shell that it acts on and raises the empty ones, so these figures depend on its size.", "Densities of states are of both spins, and are converged to about 5%, except beside narrow peaks and in dips. Those at the Fermi level are averaged over about 0.1 eV, so beside a steep edge they take in its tail.", "The rest of the states lies in shells that aren't named, such as most elements' outer s, or in no orbital, as between the atoms. Most metals' empty p shells aren't projected on, so their neighbours' counts and shares take in part of that weight.", "The empty d shell of Ba is projected on for the shares, and not for the counts.", "The d shells of Ba and Y are wide enough to take in part of the neighbours' states, so their weight in the filled states and at the Fermi level can be too high.", "These states are calculated without spin–orbit coupling, which would split Ba 5p.", "The remaining notes are on the crystal's structure and ground state.", "r²SCAN+U can choose the wrong magnetic order, or give one to a crystal that really has none."], "caution": "The crystal's structure or ground state is in some doubt; see the notes after the results.", "values": {"filled_shells": {"Ba 5p": {"electrons_per_atom": 5.8, "centre_eV": -11.55, "lower_mark_eV": -12.0, "upper_mark_eV": -9.6}, "Y 4d": {"electrons_per_atom": 1.2, "centre_eV": -4.82, "lower_mark_eV": -6.4, "upper_mark_eV": -2.3}, "Cr 3d": {"electrons_per_atom": 4.1, "centre_eV": -3.16, "lower_mark_eV": -5.6, "upper_mark_eV": -0.8}, "O 2p": {"electrons_per_atom": 5.1, "centre_eV": -3.84, "lower_mark_eV": -5.8, "upper_mark_eV": -1.6}}, "states_at_the_fermi_level_per_eV_per_atom": 0.12, "mean_states_per_eV_per_atom_in_ranges_from_the_fermi_level": {"−1.5 to 0 eV": 0.39, "−0.3 to 0 eV": 0.19, "0 to 0.3 eV": 0.081, "0 to 1.5 eV": 0.077}, "shares_at_the_fermi_level_percent": {"Cr 3d": 53, "O 2p": 36, "Ba 5d": 4, "Y 4d": 3, "the rest": 5}, "states_at_the_fermi_level_per_eV_per_atom_of_its_element": {"Ba 5d": 0.032, "Y 4d": 0.054, "Cr 3d": 0.29, "O 2p": 0.074}}, "structure": {"cell": {"a": 3.92, "c": 11.508}, "sites": [["Ba", "2g", 0, 0, 0.3356], ["Y", "1a", 0, 0, 0], ["Cr", "1d", 0.5, 0.5, 0.5], ["Cr", "2h", 0.5, 0.5, 0.1588], ["O", "2e", 0, 0.5, 0.5], ["O", "2h", 0.5, 0.5, 0.3209], ["O", "4i", 0, 0.5, 0.1219]], "relaxed_in": "r²SCAN+U (U = 1 eV on Cr)", "starting_structure": "a calculated one from the Materials Project"}, "ground_state": {"method": "r²SCAN+U", "program": "our DFT code", "energy_above_hull_meV_per_atom": 80, "magnetic_order": "ferrimagnetic"}, "notes_on_the_results": {"notes": ["Within 1.5 eV of the Fermi level the density of states, per eV and atom and averaged over about 0.1 eV, is highest (0.85) at −1.05 eV. It stays above half of that from −1.38 to −0.83 eV. Within 1.5 eV of the Fermi level it is lowest (0.060) at +0.30 eV.", "The remaining notes are on the crystal's structure and ground state.", "The electrons with a U may settle in several states, and this is the lowest that a search found in this cell.", "The crystal comes out as a metal with its U, which suits insulators: a U favours moments, and an order of charges or orbitals that would open a gap can be missed."]}, "run_times": {"this_property": ["Our DFT code, r²SCAN+U single point with density of states, 2 runs (14 atoms, 243 k-points, 1,734-point k-mesh for the density of states, spin-polarised): 24 to 57 s each on 16 vCPUs.", "Of these, the runs added for the analysis of the shells (methods run: r²SCAN+U) used 6.4 vCPU-minutes.", "Of these, the runs added for the analysis of the Fermi level (methods run: r²SCAN+U) used 15 vCPU-minutes.", "A calculation may also rest on runs that weren't added for it."]}}